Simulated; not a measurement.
{"step": "CHC* → C2* + H*", "face": "NiAl(100)", "about": "Part of a network of reactions for the thermal atomic layer deposition of NiAl on itself. The slab was cut from the crystal at rev-vdW-DF2's lattice (a = 2.881 Å), and is 8.6 Å thick, with its lowest 57% of atoms held and Al outermost. In rev-vdW-DF2 its surface energy is 26% above that of the lowest face that was tried, (110), at chemical potentials midway between those of the film's equilibria with its two neighbouring solids. In rev-vdW-DF2's tests of this slab with Cl, CO and an adatom, a finer k-mesh than the energies' moved an energy of adsorption by up to 0.02 eV (1.4%), a wider cell (where the site was the same) by 0.007 eV (0.4%), and more held layers by 0.03 eV (1.9%), where the percentages are of those energies' mean size.", "method": "Plane-wave PAW DFT in our DFT code. rev-vdW-DF2 made the structures and vibrations, from starts that learned potentials proposed, and r²SCAN+rVV10, optB88-vdW and RPBE are single points on those structures. optB88-vdW is close kin to rev-vdW-DF2, so their agreement shows little, and RPBE has no dispersion, so it binds large fragments too weakly. A star marks what is adsorbed. Each fragment is alone in its cell on a clean face, where a film that grows is crowded and rough. Energies are electronic, with no zero-point energy unless they say so. The slab is Al48Ni36, with its lowest 48 atoms held, in a cell of 1.00 nm² by 25 Å, with a dipole correction. Its k-mesh is 2×2 shifted for structures and 3×3 shifted for energies, which are extrapolated from a Gaussian smearing of 0.2 eV. Each energy had a search for lower electronic states. rev-vdW-DF2's also tested for a magnet, and the other methods have spin only where it found one. Wavenumbers are with the slab held still, so by the reduced mass the stretch of a bond to one of its atoms is too low, by up to about half where that atom is much the lighter. Reactants and products are each at their lowest found, and apart, from runs that aren't among those timed here. Atoms count as bonded within 1.22 times the sum of their covalent radii plus 0.1 Å, and hollows of different stacking aren't told apart.", "search": "The learned potential PET-MAD began 18 scans and 40 guesses with the bonds half made, and refined the lowest, which it also tried at 24 other places. Another learned potential climbed from 32 copies of the lowest tops. DFT tried 1 of the lowest paths, and a lower one may exist. Moves between sites and conformers are taken to be faster than the step. One calculator jumped between all these structures, which is the likely cause of any warning on its trajectory's energy.", "known_errors": ["Against 15 barriers of small molecules on Ru, Rh, Ir and NiAl, derived from measurements (three are those of functionals that match molecular beams, one of them RPBE), the mean absolute error was 0.41 eV (46% of the mean size) in rev-vdW-DF2, 0.50 (55%) in r²SCAN+rVV10, 0.35 (39%) in optB88-vdW and 0.16 (18%) in RPBE. On average rev-vdW-DF2 put the 7 from the gas 0.56 eV (77%) too low, the 5 splittings on the surface 0.29 eV (31%) too low and the 3 recombinations 0.28 eV (22%) too high. In rev-vdW-DF2, 29 differences between them of over 0.2 eV (0.87 on average) were 58% off, and 86% had the right sign. So rev-vdW-DF2 missed our pass mark (0.2 eV and 25%, with differences under 50% off and 85% right in sign). RPBE met it. Trends between faces are barely tested. No measured case had a halogen, a precursor or a large ligand, or was on Mo or a silicide.", "A random 162 steps were searched again on PET-MAD alone, about three times as hard and from another seed. In rev-vdW-DF2 its top was over 0.1 eV lower (about 14% of a typical barrier) in 24, and that much higher in 11. Only 10 of the lower ones were converged saddles that lead to the products, and those were at most 0.5 eV lower.", "As a test of the program alone, VASP made r²SCAN+rVV10 single points on the same structures for 1099 steps of smaller fragments without spin. Its barriers differed from our DFT code's by a mean 0.004 eV (0.6% of their mean size), and by at most 0.03."], "outcome": "The top is a saddle that was converged on DFT's forces, with a negative curvature along its mode. DFT relaxations from its two sides gave the structures before and after it. Those could stop at 0.05 eV/Å, so either may be a shelf and no true minimum.", "top_above_the_reactants_eV": {"rev-vdW-DF2": 1.21, "r²SCAN+rVV10": 1.19, "optB88-vdW": 1.17, "RPBE": 1.26, "range": "0.09 eV, 7% of their mean size (0.04 eV without RPBE)"}, "reaction_energy_eV": {"rev-vdW-DF2": 0.21, "r²SCAN+rVV10": 0.24, "optB88-vdW": 0.12, "RPBE": 0.28, "range": "0.16 eV, 75% of their mean size (0.12 eV without RPBE)", "signs": "agree"}, "rates": {"about": "By transition-state theory, at kT/h over the highest in free energy of the top and the two sides, with no tunnelling, diffusion or count of equivalent paths. Where two fragments meet, a constant is per site, and is to be multiplied by both coverages. The adsorbate's atoms vibrate harmonically on a rigid slab, with imaginary modes and those under 50 cm⁻¹ raised to that, which understates the entropy of what is loosely bound.", "°C": [200, 300, 400], "forward": {"rev-vdW-DF2_zero_point_change_to_the_top_eV": -0.12, "rev-vdW-DF2_prefactor_over_the_top_at_300_°C_per_s": "1.3e+13", "log10_rate_constant_per_s": {"rev-vdW-DF2": [1.5, 3.5, 5.0], "r²SCAN+rVV10": [1.7, 3.8, 5.2], "optB88-vdW": [1.9, 3.9, 5.3], "RPBE": [0.9, 3.1, 4.6], "range": [1.0, 0.8, 0.7], "range_without_RPBE": [0.4, 0.4, 0.3]}}, "backward": {"rev-vdW-DF2_zero_point_change_to_the_top_eV": -0.03, "rev-vdW-DF2_prefactor_over_the_top_at_300_°C_per_s": "1.1e+13", "log10_rate_constant_per_s": {"rev-vdW-DF2": [2.7, 4.5, 5.8], "r²SCAN+rVV10": [3.3, 5.0, 6.2], "optB88-vdW": [2.1, 4.1, 5.5], "RPBE": [2.8, 4.7, 5.9], "range": [1.2, 0.9, 0.7], "range_without_RPBE": [1.2, 0.9, 0.7]}}}, "in_rev-vdW-DF2": {"apart": {"CHC*": "C to 4 Al and 1 Ni; C to 2 Al", "C2*": "C to 2 Al and 1 Ni (×2)", "H*": "H to 1 Al"}, "along_the_path": {"before": {"eV_against_the_top_on_the_structures_mesh": -0.68, "parting_C2–H3_Å": 1.14, "bonded": "C to 2 Al and 1 Ni; C to 2 Al"}, "top": {"eV_against_the_top_on_the_structures_mesh": 0.0, "parting_C2–H3_Å": 1.85, "bonded": "C to 2 Al; C to 2 Al and 1 Ni; H to 1 Al"}, "after": {"eV_against_the_top_on_the_structures_mesh": -0.46, "parting_C2–H3_Å": 2.95, "bonded": "C to 2 Al (×2); H to 1 Al"}}, "at_the_top": {"bonds_to_the_slab_Å": {"C1–Al(s)": [1.98, 2.0], "C2–Al(s)": [1.97, 2.44], "C2–Ni(s)": [2.31], "H3–Al(s)": [1.64]}, "own_bonds_Å": {"C1–C2": 1.32}, "bader_charge_e": -2.56, "bader_charges_e": {"C1": -1.17, "C2": -0.84, "H3": -0.54}, "work_function_eV": {"clean": 4.22, "with_it": 4.44}, "d_band_centre_of_the_bonded_atoms_when_clean_eV": -1.98, "largest_move_of_a_slab_atom_Å": 0.23, "wavenumbers_cm-1": "634i 253 267 377 485 491 684 1485 1632", "structure_Å": "C1 0.00 0.00 1.08; C2 -0.41 -1.26 1.08; H3 -2.17 -1.31 1.63; Al(s) 1.68 -0.20 0.01; Al(s) -0.82 1.50 0.08; Ni(s) -0.52 -0.73 -1.16; Al(s) -2.63 -1.16 0.06; Al(s) -0.07 -2.90 0.05"}}, "run_times": ["a search for a fragment's poses with the learned potential PET-MAD (87 atoms): 117 s on 16 vCPUs (AMD EPYC).", "a search for a step's saddles with the learned potential PET-MAD (87 atoms): 335 s on 16 vCPUs (AMD EPYC).", "rev-vdW-DF2 search for a saddle and its ends in our DFT code, with the learned potential PET-MAD choosing the steps (87 atoms): 582 s on 16 vCPUs (Intel Xeon).", "rev-vdW-DF2 relaxation of a slab in our DFT code (84 atoms): 53 s on 16 vCPUs (Intel Xeon).", "rev-vdW-DF2 single point on a slab in our DFT code, with a search for lower electronic states, 3 runs (84 to 87 atoms): 25 to 1,072 s each on 16 vCPUs (AMD EPYC, Intel Xeon).", "r²SCAN+rVV10 single point on a slab in our DFT code, with a search for lower electronic states, 2 runs (84 to 87 atoms): 176 to 214 s each on 16 vCPUs (AMD EPYC, Intel Xeon).", "optB88-vdW single point on a slab in our DFT code, with a search for lower electronic states, 2 runs (84 to 87 atoms): 37 to 59 s each on 16 vCPUs (AMD EPYC).", "RPBE single point on a slab in our DFT code, with a search for lower electronic states, 2 runs (84 to 87 atoms): 31 to 58 s each on 16 vCPUs (AMD EPYC, Intel Xeon).", "searches for saddles and their ends with a learned potential, and not DFT (87 atoms): 11 s on one shared H100.", "rev-vdW-DF2 force constants of an adsorbate by finite differences in our DFT code (87 atoms): 874 s on 16 vCPUs (Intel Xeon)."]}